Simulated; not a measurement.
{"material": "amorphous SiO₂/largely crystalline HfO₂ with an oxide layer of 75% Rb and 25% Ga", "family": "dipole layers between amorphous silica and largely crystalline hafnia", "design": {"dopant": "Ga", "codopant": "Rb", "share": 75}, "added_cations_1e14_per_cm2": {"Ga": 1.81, "Rb": 5.44}, "method": "Learned potentials made this structure. NEP89 quenched the two films, and PET-MAD relaxed them, and then, with every mass set to 25 u, melted the middle of the stack at 5000 K, held it at 3200 K for 4.5 ps, cooled it to 1400 K in 9 ps and then to 100 K, and relaxed it. r²SCAN at 500 eV (PAW, Γ point, dipole correction) then relaxed it for up to 12 steps, towards 0.12 eV/Å. Atoms tagged 0 stayed where the potentials put them, and those tagged 2 moved as one body. The undoped stacks' and crystalline oxides' values were calculated beforehand in the DFT code, with the same PAW files. A threshold shift is the vacuum step of a blank, which is the same stack with a layer of HfO₂, less this stack's.", "check_against_measurements": "This method missed its check: for six elements, differences between mean shifts were 0.32 V off, where 0.25 was allowed and predicting no change gives 0.44. That supports a large change's direction, and not its size. The other quantities are unchecked. No measured shift was compared for Ga. No measured shift was compared for Rb.", "limits": "There is no silicon channel, gate metal or fixed charge, and the layer was put at the interface by hand. The potentials have no explicit long-range electrostatics. PET-MAD's energies favour large dipoles more than r²SCAN's do, so it probably exaggerates differences between layers. The slab's free faces can set its gap. The melt's height is fixed by an assumed volume for each oxide, which the added thickness mostly repeats.", "note": "This is one small glass. Its step scatters from glass to glass by 0.6 to 1.2 V, depending on the layer, so only the mean of many is a prediction. A state's shares are as the DFT code divides it among the atoms, and another division would give other shares.", "zero_of_the_shifts": "The blank only adds HfO₂ to HfO₂, which should shift nothing, yet its vacuum step lies 0.26 ± 0.05 V from that of the stack with no layer, for an unknown cause. So the zero of these shifts is unsure by about that much, and those from the blank were mostly more negative than the measured ones.", "threshold_shift_of_all_cells_V": {"mean": -1.394, "standard_error": 0.114, "cells": 125, "mean_from_the_stack_with_no_layer": -1.127}, "r2SCAN": {"vacuum_step_hafnia_less_silica_eV": -1.667, "slab_gap_eV": 2.891, "highest_filled_state_shares": {"O": 0.93, "Si": 0.06, "Hf": 0.0, "Rb": 0.01, "Ga": 0.0}, "lowest_empty_state_shares": {"O": 0.46, "Si": 0.0, "Hf": 0.48, "Rb": 0.05, "Ga": 0.0}, "threshold_shift_V": -0.013, "largest_force_left_eV_per_angstrom": 0.087, "dopants": {"Ga": {"effective_coordination_number": 3.92, "oxygen_bond_angstrom": 1.844, "share_of_its_oxygens_on_Si": 0.57, "share_of_its_oxygens_on_Hf": 0.57}, "Rb": {"effective_coordination_number": 5.95, "oxygen_bond_angstrom": 2.913, "share_of_its_oxygens_on_Si": 0.7, "share_of_its_oxygens_on_Hf": 0.48}}, "Si_O_Si_bridges": 42, "oxygens_on_one_Si": 12, "O_O_bonds": 0}, "structure_from_the_learned_potentials": {"cell_angstrom": [10.5, 10.5, 29.0], "elements": "O O Si O O Si O Si Si O O O Si O O O O O O O O O O Si O O O O O Si Si O Si Si O O O O Si O O O O Si Si O Si Si Si O O Si Si O Si O O O Si O O O Si O Si O O Si O O O Si O O Hf O O O Hf O Hf O O O O O O Hf O O Hf O O O O O Hf O Hf O Hf O Hf O Hf Hf O Hf Hf Hf O Hf O O Hf O O Hf O Hf O Hf O O O O O O O O Hf Hf O Hf O O O O Hf O Hf O O O Rb O Rb O Rb O Ga O Ga O Rb O Rb Rb", "tags": "10111001000001111011110001100110010111100010001010000010110100100001101012122121121112211211112112221122221222212121212211221221111211122221121211111111111111", "positions_angstrom": [[6.93, 7.561, 11.355], [4.267, 9.809, 8.713], [2.1, 0.266, 11.963], [9.512, 1.49, 12.06], [3.007, 9.43, 12.173], [1.011, 0.326, 6.666], [6.202, 9.382, 6.793], [9.495, 10.379, 12.251], [4.406, 6.244, 7.135], [1.91, 1.123, 5.565], [3.037, 5.492, 7.526], [6.726, 3.792, 5.105], [10.164, 8.204, 6.553], [0.994, 6.126, 9.928], [8.349, 3.614, 11.384], [1.407, 7.24, 12.295], [0.593, 10.112, 12.236], [7.624, 4.59, 7.523], [2.278, 8.457, 9.905], [5.875, 7.258, 14.132], [2.601, 1.46, 12.842], [2.328, 0.528, 10.321], [8.337, 10.475, 7.784], [10.288, 6.881, 9.095], [7.386, 8.302, 8.832], [1.901, 3.859, 9.276], [8.645, 9.577, 11.086], [5.408, 3.419, 7.387], [9.9, 5.67, 8.089], [2.498, 8.014, 11.507], [4.327, 7.241, 14.664], [10.489, 1.35, 7.372], [3.357, 1.663, 6.091], [1.449, 4.726, 10.602], [8.288, 2.269, 6.452], [0.411, 3.854, 11.507], [2.808, 4.78, 11.539], [9.519, 3.406, 13.815], [8.02, 8.201, 10.379], [9.252, 4.658, 5.601], [2.946, 2.609, 7.372], [0.332, 9.541, 5.94], [3.936, 7.175, 11.526], [2.288, 4.052, 7.701], [7.985, 3.82, 6.133], [8.599, 2.178, 9.087], [7.559, 2.606, 10.343], [4.647, 9.438, 7.172], [2.679, 9.865, 9.235], [0.233, 6.815, 5.918], [1.908, 10.267, 7.89], [6.268, 4.406, 8.376], [8.918, 1.454, 7.69], [4.84, 5.424, 5.769], [9.641, 3.11, 12.215], [10.433, 8.205, 8.168], [3.501, 6.053, 13.922], [6.488, 3.758, 9.783], [7.622, 9.087, 7.447], [9.232, 7.159, 10.253], [4.16, 0.255, 6.319], [5.475, 5.844, 8.343], [8.084, 9.792, 15.174], [4.175, 7.852, 6.925], [10.364, 5.351, 6.557], [8.543, 8.26, 6.394], [1.026, 4.237, 6.7], [3.866, 5.755, 12.289], [5.358, 5.114, 12.301], [4.233, 2.712, 5.175], [6.683, 1.508, 11.033], [5.255, 3.833, 5.79], [4.73, 6.992, 16.258], [6.735, 0.773, 23.834], [6.804, 2.518, 19.627], [6.738, 4.273, 23.844], [1.484, 0.771, 23.835], [8.109, 7.837, 19.752], [2.779, 9.514, 23.466], [3.326, 5.731, 18.734], [7.112, 6.099, 19.801], [9.505, 2.521, 22.075], [3.756, 8.748, 14.704], [0.366, 2.525, 18.011], [5.617, 0.682, 20.238], [9.176, 7.773, 23.887], [6.783, 6.02, 21.883], [1.566, 6.169, 19.648], [5.984, 4.285, 20.219], [6.78, 9.523, 21.877], [1.373, 2.336, 19.782], [0.212, 0.843, 20.252], [0.336, 7.798, 20.247], [5.491, 7.748, 20.143], [6.784, 2.53, 21.881], [6.532, 4.579, 15.249], [9.663, 4.374, 18.0], [1.532, 6.017, 21.883], [2.782, 2.517, 23.468], [6.736, 7.774, 23.836], [6.989, 9.393, 19.767], [8.128, 0.5, 19.477], [8.031, 9.52, 23.461], [4.252, 9.516, 22.075], [0.118, 0.771, 22.361], [8.032, 2.519, 23.465], [6.55, 10.306, 14.942], [8.032, 6.02, 23.468], [2.78, 6.015, 23.47], [0.117, 7.77, 22.362], [3.925, 7.767, 23.893], [4.964, 9.67, 16.041], [3.93, 4.266, 23.895], [5.359, 2.351, 18.333], [5.366, 7.768, 22.365], [8.63, 4.929, 19.525], [4.254, 6.018, 22.082], [9.447, 0.886, 18.044], [1.484, 7.767, 23.838], [0.121, 4.27, 22.365], [0.568, 5.779, 18.008], [1.368, 9.435, 19.688], [9.176, 0.768, 23.886], [9.503, 9.521, 22.069], [3.664, 9.177, 17.659], [3.924, 0.762, 23.888], [1.534, 2.527, 21.881], [0.393, 9.97, 18.07], [2.726, 0.874, 19.44], [6.032, 9.662, 17.962], [4.345, 7.404, 18.453], [5.371, 4.27, 22.369], [0.77, 4.238, 20.175], [4.464, 0.599, 18.493], [4.209, 0.885, 16.422], [4.257, 2.52, 22.081], [1.53, 9.518, 21.879], [9.18, 4.268, 23.889], [5.366, 0.768, 22.363], [8.286, 2.695, 18.212], [6.959, 6.46, 15.942], [1.487, 4.27, 23.843], [2.742, 7.975, 19.644], [9.504, 6.02, 22.079], [5.67, 9.799, 12.158], [8.901, 9.91, 13.723], [4.131, 2.487, 10.324], [6.378, 6.365, 17.933], [1.47, 0.511, 15.283], [8.158, 6.044, 13.758], [8.295, 4.431, 14.651], [8.806, 5.184, 16.345], [6.727, 6.322, 12.665], [8.85, 0.261, 16.254], [5.381, 2.466, 13.601], [7.96, 8.257, 15.742], [0.187, 7.027, 14.576], [4.151, 4.065, 16.668]]}, "structure_after_r2SCAN": {"cell_angstrom": [10.5, 10.5, 29.0], "elements": "O O Si O O Si O Si Si O O O Si O O O O O O O O O O Si O O O O O Si Si O Si Si O O O O Si O O O O Si Si O Si Si Si O O Si Si O Si O O O Si O O O Si O Si O O Si O O O Si O O Hf O O O Hf O Hf O O O O O O Hf O O Hf O O O O O Hf O Hf O Hf O Hf O Hf Hf O Hf Hf Hf O Hf O O Hf O O Hf O Hf O Hf O O O O O O O O Hf Hf O Hf O O O O Hf O Hf O O O Rb O Rb O Rb O Ga O Ga O Rb O Rb Rb", "tags": "10111001000001111011110001100110010111100010001010000010110100100001101012122121121112211211112112221122221222212121212211221221111211122221121211111111111111", "positions_angstrom": [[6.951, 7.619, 11.304], [4.267, 9.809, 8.713], [2.161, 0.339, 11.865], [9.576, 1.525, 11.878], [3.064, 9.503, 12.096], [1.011, 0.326, 6.666], [6.202, 9.382, 6.793], [9.583, 10.419, 12.092], [4.406, 6.244, 7.135], [1.91, 1.123, 5.565], [3.037, 5.492, 7.526], [6.726, 3.792, 5.105], [10.164, 8.204, 6.553], [1.023, 6.164, 9.909], [8.38, 3.662, 11.353], [1.477, 7.3, 12.302], [0.671, 10.156, 12.063], [7.624, 4.59, 7.523], [2.253, 8.503, 9.89], [5.976, 7.317, 13.952], [2.632, 1.537, 12.752], [2.399, 0.606, 10.245], [8.337, 10.475, 7.784], [10.288, 6.881, 9.095], [7.386, 8.302, 8.832], [1.912, 3.865, 9.271], [8.712, 9.611, 10.959], [5.408, 3.419, 7.387], [9.9, 5.67, 8.089], [2.534, 8.074, 11.475], [4.436, 7.325, 14.504], [10.489, 1.35, 7.372], [3.357, 1.663, 6.091], [1.482, 4.765, 10.572], [8.288, 2.269, 6.452], [0.449, 3.898, 11.472], [2.844, 4.828, 11.49], [9.57, 3.352, 13.746], [8.058, 8.22, 10.338], [9.252, 4.658, 5.601], [2.946, 2.609, 7.372], [0.332, 9.541, 5.94], [3.971, 7.231, 11.445], [2.288, 4.052, 7.701], [7.985, 3.82, 6.133], [8.599, 2.178, 9.087], [7.586, 2.632, 10.332], [4.647, 9.438, 7.172], [2.694, 9.89, 9.215], [0.233, 6.815, 5.918], [1.908, 10.267, 7.89], [6.268, 4.406, 8.376], [8.918, 1.454, 7.69], [4.84, 5.424, 5.769], [9.689, 3.126, 12.139], [10.433, 8.205, 8.168], [3.608, 6.102, 13.832], [6.506, 3.77, 9.78], [7.622, 9.087, 7.447], [9.236, 7.136, 10.255], [4.16, 0.255, 6.319], [5.475, 5.844, 8.343], [8.238, 9.887, 14.995], [4.175, 7.852, 6.925], [10.364, 5.351, 6.557], [8.543, 8.26, 6.394], [1.026, 4.237, 6.7], [3.921, 5.804, 12.196], [5.401, 5.14, 12.171], [4.233, 2.712, 5.175], [6.723, 1.544, 11.049], [5.255, 3.833, 5.79], [4.854, 7.099, 16.078], [7.042, 1.019, 23.453], [7.083, 2.778, 19.245], [7.046, 4.518, 23.463], [1.791, 1.017, 23.454], [8.405, 8.08, 19.338], [3.087, 9.759, 23.084], [3.558, 5.869, 18.455], [7.441, 6.337, 19.46], [9.813, 2.766, 21.694], [3.881, 8.833, 14.509], [0.693, 2.736, 17.637], [5.919, 0.95, 19.864], [9.484, 8.018, 23.506], [7.091, 6.265, 21.501], [1.795, 6.388, 19.291], [6.262, 4.524, 19.857], [7.087, 9.768, 21.496], [1.685, 2.571, 19.405], [0.513, 1.089, 19.859], [0.622, 8.065, 19.858], [5.8, 7.989, 19.813], [7.092, 2.775, 21.499], [6.659, 4.644, 15.116], [9.98, 4.562, 17.693], [1.839, 6.263, 21.501], [3.089, 2.762, 23.087], [7.043, 8.02, 23.454], [7.272, 9.618, 19.392], [8.43, 0.712, 19.161], [8.339, 9.765, 23.08], [4.559, 9.761, 21.694], [0.425, 1.016, 21.98], [8.34, 2.764, 23.084], [6.724, 10.411, 14.696], [8.34, 6.265, 23.086], [3.088, 6.26, 23.089], [0.424, 8.015, 21.98], [4.233, 8.012, 23.511], [5.125, 9.808, 15.773], [4.237, 4.511, 23.513], [5.652, 2.607, 17.934], [5.674, 8.013, 21.983], [8.927, 5.139, 19.196], [4.562, 6.263, 21.7], [9.751, 1.087, 17.754], [1.791, 8.012, 23.456], [0.428, 4.516, 21.984], [0.848, 6.009, 17.602], [1.738, 9.658, 19.3], [9.484, 1.013, 23.505], [9.811, 9.767, 21.688], [3.898, 9.381, 17.454], [4.232, 1.007, 23.507], [1.842, 2.772, 21.5], [0.723, 10.178, 17.709], [3.037, 1.117, 19.106], [6.281, 9.914, 17.61], [4.587, 7.54, 18.197], [5.678, 4.515, 21.988], [0.989, 4.462, 19.787], [4.769, 0.858, 18.148], [4.415, 1.05, 16.081], [4.564, 2.765, 21.7], [1.838, 9.764, 21.497], [9.487, 4.514, 23.507], [5.673, 1.013, 21.981], [8.609, 2.894, 17.882], [7.103, 6.564, 15.698], [1.795, 4.515, 23.462], [3.033, 8.12, 19.391], [9.812, 6.266, 21.697], [5.691, 9.826, 11.98], [9.069, 9.954, 13.572], [4.164, 2.561, 10.351], [6.577, 6.558, 17.67], [1.631, 0.396, 15.08], [8.254, 6.07, 13.585], [8.414, 4.481, 14.518], [8.987, 5.346, 16.116], [6.798, 6.306, 12.522], [9.022, 0.357, 16.054], [5.614, 2.474, 13.558], [8.105, 8.355, 15.545], [0.276, 7.188, 14.586], [4.112, 4.198, 16.299]]}, "run_times": ["melt and quench of 2 cells with the learned potential PET-MAD, 64 runs (158 atoms): 2,617 to 5,335 s each on 4 vCPUs (AMD EPYC, Intel Xeon).", "r²SCAN relaxation, 125 runs (158 atoms): 124 to 1,173 s each on 16 vCPUs (AMD EPYC, Intel Xeon).", "HSE06 single point, 4 runs (158 atoms): 615 to 832 s each on 16 vCPUs (Intel Xeon)."]}